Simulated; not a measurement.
{"formula": "Ti8ZnBi2", "space_group": "C2/m", "property": "electric field gradients and quadrupole couplings", "method": {"name": "r²SCAN", "program": "dft", "known_error": "In our tests on 74 crystals, none a known magnet or with a U, 83 quadrupole couplings lay typically 10% from the measured ones, but small ones can be far off, and in four salts with nearly degenerate d orbitals Fe's Mössbauer splittings were mostly 1.6 to 3 times too large."}, "notes": ["The gradients are for atoms at rest. Vzz is the tensor's principal value of largest size. A coupling is the size of eQVzz/h, for the isotope's tabulated quadrupole moment Q (Stone, IAEA, INDC(NDS)-0833, 2021, and for Bi arXiv:2503.19488). A site's number counts its element's sites in the structure's order. The gradients are calculated with harder PAW data than usual, which can change the gradients at elements other than Bi by about a tenth.", "Spin–orbit coupling is left out, which can move the gradients at and beside Bi. In our tests it moved some heavy elements' by next to nothing, and Bi's in Bi₂Se₃ by over half.", "The gradients are those of the magnetic state, whose order, uneven filling of the orbitals or slight distortion can give a site a gradient or an asymmetry that the structure's symmetry forbids. Where it makes a site's atoms differ, the largest is given. An NQR line leaves out the hyperfine field of that order, which would split it.", "The remaining notes are on the crystal's structure and ground state.", "r²SCAN can give a metal moments that are too large, or that the real one lacks, and can choose the wrong order."], "caution": "Some of these results are doubtful; see the notes after them.", "structure": {"cell": {"a": 15.955, "b": 3.84, "c": 7.102, "beta": 110.06}, "sites": [["Ti", "4i", 0.0759, 0, 0.4429], ["Ti", "4i", 0.1717, 0, 0.926], ["Ti", "4i", 0.366, 0, 0.8026], ["Ti", "4i", 0.4592, 0, 0.2424], ["Zn", "2a", 0, 0, 0], ["Bi", "4i", 0.2907, 0, 0.3386]], "relaxed_in": "r²SCAN", "starting_structure": "a calculated one from the Alexandria database"}, "values": {"sites": {"Ti1": {"Vzz_1e21_V_per_m2": -3.7, "asymmetry": 0.72, "isotope": "49Ti", "quadrupole_coupling_size_MHz": 22.1, "highest_NQR_line_MHz": 4.48}, "Ti2": {"Vzz_1e21_V_per_m2": 1.73, "asymmetry": 0.3, "isotope": "49Ti", "quadrupole_coupling_size_MHz": 10.3, "highest_NQR_line_MHz": 2.2}, "Ti3": {"Vzz_1e21_V_per_m2": -5.02, "asymmetry": 0.46, "isotope": "49Ti", "quadrupole_coupling_size_MHz": 30.0, "highest_NQR_line_MHz": 6.28}, "Ti4": {"Vzz_1e21_V_per_m2": -1.83, "asymmetry": 0.72, "isotope": "49Ti", "quadrupole_coupling_size_MHz": 10.9, "highest_NQR_line_MHz": 2.21}, "Zn": {"Vzz_1e21_V_per_m2": -0.73, "asymmetry": 0.26, "isotope": "67Zn", "quadrupole_coupling_size_MHz": 2.16, "highest_NQR_line_MHz": 0.639}, "Bi": {"Vzz_1e21_V_per_m2": 16.7, "asymmetry": 0.08, "Vzz_axis": "towards a neighbouring Ti", "isotope": "209Bi", "quadrupole_coupling_size_MHz": 170, "highest_NQR_line_MHz": 28.3}}}, "ground_state": {"method": "r²SCAN", "program": "dft", "energy_above_hull_meV_per_atom": 62, "magnetic_order": "antiferromagnetic"}, "notes_on_the_results": {"notes": ["By Löwdin's projections, Bi's p orbital along the axis of Vzz holds 1.27 electrons, and the two across it 1.31 each on average. These counts move charge from anions to cations, so they compare only between sites with like neighbours, and to about 0.03 electron. In our tests an imbalance of under 0.2 electron followed the gradient poorly.", "At Ti1, Ti2, Ti3, Ti4 and Zn, a coarser mesh of k-points may change the gradient by up to a quarter, or by 0.04 × 10²¹ V/m² where it is small.", "The remaining notes are on the crystal's structure and ground state.", "In its magnetic order, a distortion strains the crystal by up to 0.3% and shifts atoms by up to 0.01 Å, which is averaged out in the structure that is given."]}, "run_times": {"this_property": ["r²SCAN single point with electric field gradients (22 atoms, 504 k-points, spin-polarised, 800 eV cutoff): 20 min on 32 vCPUs (AMD EPYC).", "r²SCAN single point with electric field gradients (22 atoms, 240 k-points, spin-polarised, 800 eV cutoff): 13 min on 16 vCPUs (Intel Xeon).", "r²SCAN single point (22 atoms, 240 k-points, spin-polarised): 3.5 min on 16 vCPUs (AMD EPYC).", "Together these used 15 vCPU-hours."]}}